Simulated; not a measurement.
{"formula": "Fe2AlGe", "space_group": "Fm-3m", "property": "magnetic moments under pressure", "method": {"name": "r²SCAN, from cells of slightly less and more volume with the shape and atoms relaxed, at 0 K", "program": "our DFT code", "known_error": "In our tests of r²SCAN on three strongly magnetic metals, the net moment's fall with pressure was within 12% of the measured one in two of them, but three times too small in YFe₂, and in 29 crystals whose d ln m/d ln V was 1 or more, another meta-GGA found no magnetic order in half, and typically differed by a factor of two in the rest."}, "notes": ["The remaining notes are on the crystal's structure and ground state.", "r²SCAN puts the magnetic metals Cr, Fe and Co too low in energy beside many of their compounds, so one that has been made can seem unstable, most of all where that element is among its competing phases.", "r²SCAN can give a metal moments that are too large, or that the real one lacks, and can choose the wrong order."], "caution": "Some of these results are doubtful; see the notes after them.", "values": {"log_moment_slope_with_log_volume": 6.66, "hydrostatic_bulk_modulus_GPa": 114}, "structure": {"cell": {"a": 5.722}, "sites": [["Fe", "8c", 0.25, 0.25, 0.25], ["Al", "4a", 0, 0, 0], ["Ge", "4b", 0.5, 0.5, 0.5]], "relaxed_in": "r²SCAN", "starting_structure": "a calculated one from the Materials Project"}, "ground_state": {"method": "r²SCAN", "program": "our DFT code", "energy_above_hull_meV_per_atom": 198, "magnetic_order": "antiferromagnetic"}, "repeats": [{"of": "a calculation under pressure", "report": ["This is VASP's calculation of the response to pressure, in r²SCAN, after the crystal was relaxed again.", "Under pressure: with 2% less and more volume (steps of 0.02 in ln V), and the shape and atoms relaxed, in the same magnetic order, the pressure changes by +2.26 and −2.28 GPa, which is a bulk modulus of 114 GPa.", "The integral of the spin density's size, which is 0.65 μB per atom, changes by −14.76% when squeezed and by +10.96% when stretched, so d ln m/d ln V is 6.43.", "To allow for noise, this repeat takes a kink 1.5 times as large as a first run would. It may leave a strained cell's shape less fully relaxed."], "run_times": {"this_calculation": ["The learned potential PET-OMat, finite-difference Hessian to precondition DFT's relaxation, 4 runs (4 atoms): 1 to 9 s each on 4 vCPUs (AMD EPYC), summing to 12 s."]}}], "notes_on_the_results": {"notes": ["With 2% less and more volume (steps of 0.02 in ln V), and the shape and atoms relaxed, in the same magnetic order, the pressure changes by +2.26 and −2.30 GPa, which is a bulk modulus of 114 GPa.", "The integral of the spin density's size, which is 0.64 μB per atom, changes by −15.32% when squeezed and by +11.34% when stretched, so d ln m/d ln V is 6.66.", "Its elastic constants give a hydrostatic bulk modulus of 121 GPa instead, so the modulus and any slopes are rough."]}, "run_times": {"this_property": ["Our DFT code, r²SCAN relaxation in a fixed cell, 3 runs (4 atoms, 17×17×17 k-mesh, spin-polarised, 1 step): 9 to 14 s each on 16 vCPUs (AMD EPYC), summing to 33 s."]}}